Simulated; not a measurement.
{"material": "amorphous Al₃₅Ti₃₅Ta₃₀ oxide", "family": "amorphous high-κ oxides", "design": {"base": "Ti", "second": "Al", "second_percent": 35, "third": "Ta", "third_percent": 30, "fourth": null, "fourth_percent": 0, "nitrogen": 0}, "nominal_atomic_percent": {"Al": 11.76, "O": 66.39, "Ta": 10.08, "Ti": 11.76}, "method": "The learned potential PET-MAD-S 1.6 cooled 6 melts of about 101 atoms (starting temperature 3600 to 4400 K) at 80 to 96 K/ps, with its pressure corrected to DFT's, to 45% of their starting temperature, and then to 300 K in a few ps. r²SCAN+rVV10 then relaxed each glass's atoms and volume at 0 K. Springs kept the hot anions from pairing. So fast a quench leaves more disorder than a real glass has, and the composition may really crystallise or unmix. VASP then calculated the cells in r²SCAN+rVV10 at one k-point, without spin. A cell counts as relaxed if no force is over 0.15 eV/Å. A learned potential proposes how the ions follow a strain or a field, and directions in which it slides are pinned. That can leave one cell's modulus a fifth too high. The moduli are Voigt's averages, an upper bound. Neighbours are counted within 1.32 times the cation's usual distance to its three nearest anions, and their means are over the cations. The mean bond length averages each kind of bond's median. The formation energy is from the elements' crystals and molecules, whose runs had their own cutoff and k-meshes, with no correction. The electrons' responses are plain r²SCAN's. The spectrum is of independent electrons on a finer mesh, with the empty bands raised by HSE06's shift. Tauc's line is fitted where α is 30,000 to 200,000 per cm, and no gap is given where it ends well below the cells' lowest transitions. The index is at 633 nm, from ε∞ in a finite field, with that spectrum's dispersion.", "check_against_measurements": {"summary": "Against measurements on dense films and bulk glasses of oxides and oxynitrides, this method's mean error, and its root-mean-square error in a change, were: density 1% low and 5% (45 cases); Young's modulus 18% low and 21% (29 cases); index 1% high and 3% (34 cases); dielectric constant κ 3% low and 37% (76 cases); Tauc gap 13% low and 23% (31 cases, and 1 with no value). Over amorphous materials of all sorts, they were 1% high and 2% for 50 bond lengths, and 1% high and 13% for 53 coordination numbers. No formation energy or thermal conductivity was compared.", "properties": {"density": {"bar": "met", "least_change_taken_as_resolved": "12%"}, "Young's modulus": {"bar": "missed, with an error in a change of 21% (23% among films), against a bar of 11% and 64% for predicting no change", "least_change_taken_as_resolved": "26%"}, "refractive index": {"bar": "missed, with an error in a change of 4.1% among films, against a bar of 3.5% and 19% for predicting no change", "least_change_taken_as_resolved": "7%"}, "dielectric constant κ": {"bar": "missed, with an error in a change of 37% (45% among films), against a bar of 15% and 90% for predicting no change", "least_change_taken_as_resolved": "57%"}, "Tauc gap": {"bar": "missed, with an error in a change of 23%, against a bar of 9% and 39% for predicting no change", "least_change_taken_as_resolved": "26%"}, "mean bond length": {"bar": "missed, with an error in a change of 2.7% among films, against a bar of 2% and 22% for predicting no change", "least_change_taken_as_resolved": "4%"}, "mean coordination number": {"bar": "missed, with an error in a change of 13% (15% among films), against a bar of 10% and 69% for predicting no change", "least_change_taken_as_resolved": "17%"}}}, "density_g_per_cm3": {"mean": 5.381, "standard_error": 0.096, "cells": 6}, "youngs_modulus_gpa": {"mean": 129.411, "standard_error": 7.845, "cells": 6}, "refractive_index": {"mean": 2.113, "standard_error": 0.037, "cells": 4}, "static_dielectric_constant": {"mean": 18.371, "standard_error": 2.004, "cells": 4}, "tauc_gap_ev": {"mean": 4.201, "standard_error": 0.031, "cells": 4}, "mean_coordination": {"mean": 5.394, "standard_error": 0.082, "cells": 6}, "mean_bond_length_angstrom": {"mean": 1.917, "standard_error": 0.006, "cells": 6}, "formation_energy_ev_per_atom": {"mean": -3.173, "standard_error": 0.005, "cells": 6}, "reuss_lower_bound_on_youngs_modulus_gpa": 119.91, "neighbours": {"Al": {"O": {"number": 4.803, "median_distance_angstrom": 1.817}}, "O": {"Al": {"number": 0.85, "median_distance_angstrom": 1.817}, "Ta": {"number": 0.895, "median_distance_angstrom": 1.988}, "Ti": {"number": 0.985, "median_distance_angstrom": 1.937}}, "Ta": {"O": {"number": 5.885, "median_distance_angstrom": 1.988}}, "Ti": {"O": {"number": 5.563, "median_distance_angstrom": 1.937}}}, "spectrum": {"note": "Near and below the gap it includes the defect states that so fast a quench leaves.", "photon_energy_ev": [3.2, 3.7, 4.2, 4.7, 5.2, 5.7, 6.2, 6.7, 7.2], "epsilon_2": [0.0, 0.0, 0.053, 0.576, 1.962, 3.234, 4.161, 4.489, 4.742]}, "notes_on_the_results": {"remarks": ["HSE06's highest filled and lowest empty levels at Γ, which may be a defect's, lie 4.18, 4.29, 4.06, 3.91 eV apart in the cells. It puts the six levels on each side of the gap 1.22 eV further apart, on average, than r²SCAN does.", "Tauc's line is fitted to the cells' mean r²SCAN spectrum of independent electrons, raised by that much, where α is 30,000 to 200,000 cm⁻¹. α first reaches 10,000 cm⁻¹ at 4.35 eV and 100,000 cm⁻¹ at 4.90 eV.", "The cells' own indices are 2.132, 2.001, 2.140, 2.173, and those cells' mean density is 5.363 g/cm³."]}, "run_times": ["melt and quench on the learned potential PET-MAD-S 1.6 (with VASP's single points, to correct its pressure), 6 runs (99 to 101 atoms): 7,294 to 8,569 s each on 4 vCPUs (AMD EPYC).", "r²SCAN+rVV10 relaxation in VASP, 6 runs (99 to 101 atoms): 817 to 2,281 s each on 16 vCPUs (AMD EPYC, Intel Xeon).", "r²SCAN response to a field in VASP, 4 runs (101 atoms): 1,600 to 1,848 s each on 16 vCPUs (AMD EPYC).", "r²SCAN+rVV10 force constants in VASP, 4 runs (101 atoms): 624 to 865 s each on 16 vCPUs (AMD EPYC, Intel Xeon).", "r²SCAN+rVV10 elastic constants in VASP, 6 runs (99 to 101 atoms): 756 to 1,245 s each on 16 vCPUs (AMD EPYC, Intel Xeon).", "HSE06 levels in VASP, 4 runs (101 atoms): 162 to 254 s each on 16 vCPUs (AMD EPYC).", "r²SCAN optical spectrum in VASP, 4 runs (101 atoms): 513 to 1,344 s each on 16 vCPUs (AMD EPYC, Intel Xeon)."]}